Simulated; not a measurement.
{"material": "amorphous Sc₀.₈Ta₀.₂O₁.₂₄N₀.₃₁ on Si₃Ge", "family": "amorphous insulators on silicon, germanium and other cubic channels", "design": {"channel": "Si3Ge", "host": "Sc", "guest": "Ta", "share": 0.2, "nitrogen": 0.2}, "what": "one periodic stack of partly crystallised Sc₀.₈Ta₀.₂O₁.₂₄N₀.₃₁ and Si₃Ge(001), with two interfaces", "formula": "Sc40Ta10Ge24N18O74Si64", "method": "A stack is periodic, with two abrupt interfaces on Si₃Ge(001), and has no native oxide, interlayer, hydrogen or fixed charge. The insulator has just enough extra anions to take the electrons of the faces' cut bonds. The channel is an unstrained, ordered cell of eight atoms, and not a random alloy. The insulator was melted and quenched between the faces by the learned potential PET-MAD, with every mass set to 25 u, under restraints that keep the channel whole, its back bonds free of anions, the anions apart and the film unpolarised. Then r²SCAN relaxed it for up to about eight steps at one k-point, with the channel's inner planes held, and lined up the two sides by the potentials at their atoms. The insulator's edges are medians over 6 cells of the glass alone, which PET-MAD quenched and r²SCAN relaxed. They are from PBE0 with 1/ε∞ of exact exchange, in one snapshot of PET-MAD's zero-point and 300 K vibrations. The channel's edges are HSE06's at r²SCAN's lattice, with the valence edge raised as spin–orbit coupling raises r²SCAN's. The code is our DFT code, but for the channel's lattice and spin–orbit shift and the glass's ε∞, which are VASP's.", "check_against_measurements": {"summary": "This method failed its check, against internal photoemission from one group on 12 channels and photoemission from seven groups on silicon. Between channels, a change in the insulator's conduction edge over the channel's valence edge was 0.68 eV off (root mean square), where 0.5 was allowed and predicting no change gives 0.70. A change of insulator was 0.69 eV off for electrons, against 0.64, and 0.87 for holes, against 0.92. Without silica, both were about twice as far off as predicting no change. Against internal photoemission, the conduction edges of insulators other than silica lay 0.5 eV too low on silicon, on average, and 0.5 eV too high on germanium. Barriers for holes were 0.7 eV too high on average, and Al₂O₃'s and HfO₂'s on silicon 0.9 to 2.3 eV too high. Nine of the alloy channels weren't compared, SiGe among them. The channel's gap, which the barrier for electrons subtracts, is unchecked, as are the density, the permittivity and the bonds.", "properties": {}}, "caveats": ["The potential feels no long-range field, and it sets where the ions near the interface end up, and so the interface's dipole. Melting eight pairs again in r²SCAN moved their mean barriers by up to 0.7 eV, and the standard errors leave that out.", "A stack has a gap if r²SCAN gives it over 0.3 eV at its one k-point. The others are averaged in, and the mean is unsound if they are the majority.", "By our own rule, a cell is partly crystallised if its cations' strongest Bragg peak is over half a perfect crystal's. Glassy ones have 0.15 to 0.4 of it, and some lie between.", "The hybrid's gaps of these glasses can miss those of real films by about 2 eV either way. Silica's is 9.9 eV against a measured 8.9 (Afanas'ev and Stesmans, 2000)."], "against_photoemission": "This very pair wasn't compared. In the check's Sc₂O₃ on Si, the insulator's conduction edge over the channel's valence edge is 0.33 eV below one group's measured value, and the barrier for holes is 0.51 eV above what follows from that group's gap of the insulator. Nitrogen moves the valence edge, and this design may miss by another amount.", "this_stack": {"electron_barrier_ev": 1.147, "hole_barrier_ev": 2.562, "r2scan_gap_at_one_k_point_ev": 0.392}, "mean_of_all_stacks": {"electron_barrier_ev": 1.305, "hole_barrier_ev": 2.404, "percent_with_a_gap": 70.0}, "partly_crystallised": true, "strongest_bragg_peak_of_the_cations": 0.524, "mean_atom_of_the_channel_faces": {"bonds_to_insulator_anions": 1.938, "bonds_to_insulator_cations": 0.062, "bonds_along_the_face": 0.0, "share_with_under_four_bonds": 0.062}, "largest_force_left_ev_angstrom": 0.086, "quench_ps": 13.8, "structure_from_learned_potential": {"lattice_angstrom": [[10.99, 0.0, 0.0], [0.0, 10.99, 0.0], [0.0, 0.0, 31.65]], "sites_fractional": [["Si", 0.984, 0.9839, 0.4411], ["Si", 0.2867, 0.2684, 0.4365], ["Si", 0.0251, 0.5254, 0.4402], ["Si", 0.2343, 0.7264, 0.4403], ["Si", 0.5252, 0.0156, 0.4332], ["Si", 0.7369, 0.2081, 0.4403], ["Si", 0.4897, 0.4776, 0.4402], ["Si", 0.7863, 0.7735, 0.4339], ["Ge", 0.1313, 0.3765, 0.3965], ["Si", 0.3891, 0.1318, 0.391], ["Ge", 0.1276, 0.8737, 0.3966], ["Si", 0.3804, 0.6228, 0.3962], ["Ge", 0.6331, 0.3664, 0.3972], ["Si", 0.8811, 0.1202, 0.3935], ["Ge", 0.6336, 0.8718, 0.3915], ["Si", 0.8927, 0.6314, 0.3922], ["Si", 0.0023, 0.2523, 0.3505], ["Ge", 0.2538, 0.0025, 0.3501], ["Si", 0.0072, 0.7548, 0.3474], ["Ge", 0.2534, 0.5022, 0.349], ["Si", 0.5071, 0.2548, 0.3473], ["Ge", 0.7543, 0.0031, 0.3469], ["Si", 0.5, 0.7484, 0.3497], ["Ge", 0.756, 0.5023, 0.3509], ["Si", 0.1236, 0.1264, 0.3038], ["Si", 0.3764, 0.3736, 0.3038], ["Si", 0.1236, 0.6264, 0.3038], ["Si", 0.3764, 0.8736, 0.3038], ["Si", 0.6236, 0.1264, 0.3038], ["Si", 0.8764, 0.3736, 0.3038], ["Si", 0.6236, 0.6264, 0.3038], ["Si", 0.8764, 0.8736, 0.3038], ["Si", 0.9986, 0.0014, 0.2614], ["Si", 0.2514, 0.2486, 0.2614], ["Si", 0.9986, 0.5014, 0.2614], ["Si", 0.2514, 0.7486, 0.2614], ["Si", 0.4986, 0.0014, 0.2614], ["Si", 0.7514, 0.2486, 0.2614], ["Si", 0.4986, 0.5014, 0.2614], ["Si", 0.7514, 0.7486, 0.2614], ["Ge", 0.1236, 0.3736, 0.218], ["Si", 0.3764, 0.1264, 0.218], ["Ge", 0.1236, 0.8736, 0.218], ["Si", 0.3764, 0.6264, 0.218], ["Ge", 0.6236, 0.3736, 0.218], ["Si", 0.8764, 0.1264, 0.218], ["Ge", 0.6236, 0.8736, 0.218], ["Si", 0.8764, 0.6264, 0.218], ["Si", 0.9986, 0.2486, 0.1736], ["Ge", 0.2514, 0.0014, 0.1736], ["Si", 0.9986, 0.7486, 0.1736], ["Ge", 0.2514, 0.5014, 0.1736], ["Si", 0.4986, 0.2486, 0.1736], ["Ge", 0.7514, 0.0014, 0.1736], ["Si", 0.4986, 0.7486, 0.1736], ["Ge", 0.7514, 0.5014, 0.1736], ["Si", 0.1236, 0.1264, 0.1302], ["Si", 0.3764, 0.3736, 0.1302], ["Si", 0.1236, 0.6264, 0.1302], ["Si", 0.3764, 0.8736, 0.1302], ["Si", 0.6236, 0.1264, 0.1302], ["Si", 0.8764, 0.3736, 0.1302], ["Si", 0.6236, 0.6264, 0.1302], ["Si", 0.8764, 0.8736, 0.1302], ["Si", 0.9947, 0.0063, 0.0837], ["Si", 0.2468, 0.2513, 0.0888], ["Si", 0.0003, 0.5049, 0.0855], ["Si", 0.2468, 0.7517, 0.0849], ["Si", 0.4987, 0.9997, 0.09], ["Si", 0.7469, 0.2553, 0.0898], ["Si", 0.5006, 0.5067, 0.0862], ["Si", 0.7459, 0.7547, 0.0858], ["Ge", 0.1291, 0.3741, 0.0424], ["Si", 0.3793, 0.1295, 0.0504], ["Ge", 0.1291, 0.8862, 0.0385], ["Si", 0.3774, 0.6299, 0.0412], ["Ge", 0.6473, 0.3955, 0.0446], ["Si", 0.8616, 0.1428, 0.0427], ["Ge", 0.6101, 0.8783, 0.042], ["Si", 0.8734, 0.6345, 0.043], ["Si", 0.9811, 0.272, 0.9989], ["Ge", 0.2888, 0.003, 0.9941], ["Si", 0.9992, 0.7546, 0.9975], ["Ge", 0.3002, 0.4616, 0.9955], ["Si", 0.5026, 0.2674, 0.0135], ["Ge", 0.6954, 0.049, 0.9988], ["Si", 0.4723, 0.7722, 0.994], ["Ge", 0.7797, 0.5018, 0.9875], ["O", 0.9806, 0.6476, 0.6425], ["Sc", 0.1641, 0.4137, 0.5818], ["Sc", 0.6696, 0.3702, 0.5879], ["Sc", 0.4256, 0.8341, 0.6705], ["N", 0.0019, 0.9098, 0.6348], ["O", 0.3269, 0.6095, 0.7787], ["O", 0.4406, 0.5869, 0.8699], ["O", 0.6109, 0.3186, 0.8259], ["Sc", 0.6743, 0.3287, 0.6859], ["Sc", 0.9421, 0.6999, 0.5805], ["O", 0.9458, 0.4525, 0.476], ["O", 0.7741, 0.0027, 0.5778], ["N", 0.7986, 0.2354, 0.4888], ["O", 0.1973, 0.0134, 0.8695], ["O", 0.0643, 0.6397, 0.9746], ["Sc", 0.1743, 0.2696, 0.6837], ["N", 0.0864, 0.5664, 0.7346], ["O", 0.5175, 0.4816, 0.5783], ["N", 0.9261, 0.4045, 0.9756], ["O", 0.0377, 0.1393, 0.6794], ["N", 0.0927, 0.4032, 0.6457], ["O", 0.573, 0.1647, 0.9817], ["O", 0.6293, 0.1057, 0.4567], ["O", 0.5036, 0.8266, 0.8799], ["Ta", 0.1666, 0.6565, 0.5271], ["O", 0.5361, 0.5105, 0.4879], ["Sc", 0.3924, 0.9976, 0.7659], ["N", 0.6109, 0.5552, 0.7749], ["O", 0.5461, 0.6876, 0.9611], ["Sc", 0.5913, 0.6728, 0.9023], ["O", 0.2978, 0.5349, 0.5379], ["N", 0.0448, 0.2196, 0.842], ["Sc", 0.4707, 0.2044, 0.8348], ["O", 0.2603, 0.907, 0.6455], ["Sc", 0.9255, 0.0641, 0.6113], ["O", 0.7735, 0.1664, 0.6929], ["Sc", 0.1619, 0.9096, 0.5898], ["N", 0.0426, 0.004, 0.7993], ["O", 0.5153, 0.7345, 0.6261], ["O", 0.9354, 0.8426, 0.9626], ["O", 0.7044, 0.5628, 0.8654], ["O", 0.4538, 0.9487, 0.472], ["O", 0.7522, 0.4634, 0.638], ["O", 0.5213, 0.7486, 0.5397], ["O", 0.2486, 0.2015, 0.4789], ["O", 0.1964, 0.4512, 0.8303], ["Sc", 0.94, 0.8609, 0.7705], ["Sc", 0.3103, 0.4642, 0.8827], ["O", 0.7666, 0.7217, 0.5623], ["O", 0.9484, 0.0549, 0.8959], ["O", 0.2899, 0.0735, 0.7152], ["Sc", 0.8999, 0.0981, 0.8337], ["O", 0.7662, 0.4695, 0.5405], ["O", 0.5553, 0.7209, 0.71], ["O", 0.5463, 0.4841, 0.6844], ["N", 0.1115, 0.2716, 0.7527], ["Sc", 0.3506, 0.9353, 0.9051], ["Ta", 0.5895, 0.9533, 0.8466], ["Sc", 0.6581, 0.6413, 0.6634], ["O", 0.3006, 0.0096, 0.5498], ["O", 0.2942, 0.7724, 0.5643], ["O", 0.867, 0.4524, 0.8078], ["N", 0.4908, 0.0665, 0.8796], ["Sc", 0.4283, 0.1977, 0.9321], ["Sc", 0.1246, 0.972, 0.6812], ["O", 0.5571, 0.0587, 0.797], ["Ta", 0.8488, 0.9196, 0.9167], ["Sc", 0.6869, 0.0669, 0.7385], ["Sc", 0.6641, 0.6212, 0.5207], ["Sc", 0.871, 0.6745, 0.8596], ["Sc", 0.4237, 0.3883, 0.5287], ["O", 0.8774, 0.8814, 0.4522], ["O", 0.9903, 0.825, 0.8727], ["O", 0.0375, 0.0463, 0.4829], ["Sc", 0.6783, 0.7395, 0.7591], ["O", 0.8068, 0.2497, 0.5715], ["O", 0.5364, 0.985, 0.5515], ["N", 0.2812, 0.0886, 0.9434], ["N", 0.7353, 0.9978, 0.9478], ["O", 0.7589, 0.772, 0.8971], ["O", 0.4989, 0.9649, 0.715], ["Sc", 0.9218, 0.2199, 0.7264], ["O", 0.3195, 0.1476, 0.8015], ["O", 0.3068, 0.287, 0.5633], ["O", 0.7455, 0.7966, 0.6428], ["N", 0.9786, 0.5485, 0.8909], ["O", 0.3017, 0.4403, 0.707], ["N", 0.4075, 0.3416, 0.9795], ["Sc", 0.0321, 0.4051, 0.8499], ["Sc", 0.663, 0.8536, 0.588], ["Sc", 0.2043, 0.4509, 0.7642], ["O", 0.8411, 0.7073, 0.7944], ["O", 0.0455, 0.3021, 0.5408], ["O", 0.4819, 0.0277, 0.634], ["Sc", 0.9253, 0.4783, 0.6593], ["O", 0.3093, 0.703, 0.6984], ["O", 0.5749, 0.2848, 0.6355], ["Sc", 0.9049, 0.5525, 0.7527], ["O", 0.806, 0.6475, 0.7089], ["O", 0.7254, 0.6989, 0.4717], ["N", 0.0548, 0.5594, 0.5572], ["O", 0.557, 0.8197, 0.8032], ["Sc", 0.9034, 0.7926, 0.6737], ["O", 0.0417, 0.1756, 0.9676], ["O", 0.048, 0.8427, 0.7198], ["O", 0.8248, 0.143, 0.7752], ["O", 0.0773, 0.7554, 0.7996], ["O", 0.5478, 0.207, 0.7173], ["O", 0.861, 0.394, 0.7145], ["O", 0.0675, 0.7957, 0.5484], ["N", 0.334, 0.2342, 0.6498], ["Ta", 0.1318, 0.8695, 0.8426], ["Ta", 0.4094, 0.8824, 0.5253], ["Sc", 0.4118, 0.6368, 0.5834], ["N", 0.1278, 0.6262, 0.4648], ["Sc", 0.1385, 0.1426, 0.5233], ["O", 0.391, 0.3041, 0.8816], ["Sc", 0.4215, 0.1364, 0.5819], ["O", 0.7575, 0.9798, 0.8535], ["O", 0.3856, 0.3731, 0.4565], ["O", 0.2435, 0.5095, 0.9432], ["Sc", 0.1946, 0.7282, 0.7509], ["Ta", 0.4343, 0.1237, 0.6808], ["O", 0.0751, 0.0714, 0.5779], ["N", 0.3811, 0.8766, 0.9705], ["Ta", 0.8854, 0.3517, 0.5215], ["O", 0.2948, 0.8621, 0.7893], ["Sc", 0.1084, 0.1523, 0.9098], ["Sc", 0.6971, 0.126, 0.5368], ["Ta", 0.6901, 0.4656, 0.8168], ["Sc", 0.4237, 0.4008, 0.6449], ["Ta", 0.1427, 0.157, 0.7977], ["Sc", 0.4505, 0.5788, 0.7295], ["O", 0.2639, 0.7852, 0.8688], ["O", 0.2917, 0.7798, 0.4854], ["O", 0.7788, 0.8998, 0.7406], ["O", 0.3038, 0.531, 0.6226], ["Sc", 0.4, 0.721, 0.8274], ["O", 0.5517, 0.2422, 0.5489], ["Sc", 0.187, 0.5587, 0.6723], ["Ta", 0.0514, 0.492, 0.9401], ["O", 0.1121, 0.3503, 0.9075]]}, "structure_after_r2scan": {"lattice_angstrom": [[10.99, 0.0, 0.0], [0.0, 10.99, 0.0], [0.0, 0.0, 31.65]], "sites_fractional": [["Si", 0.9815, 0.9811, 0.4367], ["Si", 0.2844, 0.2688, 0.4376], ["Si", 0.0243, 0.5254, 0.4385], ["Si", 0.2343, 0.7264, 0.4386], ["Si", 0.5241, 0.0153, 0.4315], ["Si", 0.7362, 0.2078, 0.4372], ["Si", 0.4891, 0.4806, 0.4356], ["Si", 0.7832, 0.7724, 0.4331], ["Ge", 0.1291, 0.3737, 0.3966], ["Si", 0.3847, 0.131, 0.3917], ["Ge", 0.1274, 0.8711, 0.3951], ["Si", 0.379, 0.6249, 0.3944], ["Ge", 0.6327, 0.3666, 0.3955], ["Si", 0.8795, 0.1196, 0.3914], ["Ge", 0.6307, 0.8699, 0.391], ["Si", 0.8904, 0.6308, 0.392], ["Si", 0.0015, 0.2513, 0.3494], ["Ge", 0.2529, 0.0019, 0.3493], ["Si", 0.0054, 0.7528, 0.3467], ["Ge", 0.2521, 0.5005, 0.3486], ["Si", 0.5044, 0.2529, 0.3471], ["Ge", 0.7521, 0.0011, 0.346], ["Si", 0.4989, 0.7483, 0.3483], ["Ge", 0.7559, 0.5024, 0.3498], ["Si", 0.1236, 0.1264, 0.3038], ["Si", 0.3764, 0.3736, 0.3038], ["Si", 0.1236, 0.6264, 0.3038], ["Si", 0.3764, 0.8736, 0.3038], ["Si", 0.6236, 0.1264, 0.3038], ["Si", 0.8764, 0.3736, 0.3038], ["Si", 0.6236, 0.6264, 0.3038], ["Si", 0.8764, 0.8736, 0.3038], ["Si", 0.9986, 0.0014, 0.2614], ["Si", 0.2514, 0.2486, 0.2614], ["Si", 0.9986, 0.5014, 0.2614], ["Si", 0.2514, 0.7486, 0.2614], ["Si", 0.4986, 0.0014, 0.2614], ["Si", 0.7514, 0.2486, 0.2614], ["Si", 0.4986, 0.5014, 0.2614], ["Si", 0.7514, 0.7486, 0.2614], ["Ge", 0.1236, 0.3736, 0.218], ["Si", 0.3764, 0.1264, 0.218], ["Ge", 0.1236, 0.8736, 0.218], ["Si", 0.3764, 0.6264, 0.218], ["Ge", 0.6236, 0.3736, 0.218], ["Si", 0.8764, 0.1264, 0.218], ["Ge", 0.6236, 0.8736, 0.218], ["Si", 0.8764, 0.6264, 0.218], ["Si", 0.9986, 0.2486, 0.1736], ["Ge", 0.2514, 0.0014, 0.1736], ["Si", 0.9986, 0.7486, 0.1736], ["Ge", 0.2514, 0.5014, 0.1736], ["Si", 0.4986, 0.2486, 0.1736], ["Ge", 0.7514, 0.0014, 0.1736], ["Si", 0.4986, 0.7486, 0.1736], ["Ge", 0.7514, 0.5014, 0.1736], ["Si", 0.1236, 0.1264, 0.1302], ["Si", 0.3764, 0.3736, 0.1302], ["Si", 0.1236, 0.6264, 0.1302], ["Si", 0.3764, 0.8736, 0.1302], ["Si", 0.6236, 0.1264, 0.1302], ["Si", 0.8764, 0.3736, 0.1302], ["Si", 0.6236, 0.6264, 0.1302], ["Si", 0.8764, 0.8736, 0.1302], ["Si", 0.9937, 0.0029, 0.0832], ["Si", 0.2477, 0.2482, 0.0881], ["Si", 0.0022, 0.4994, 0.085], ["Si", 0.246, 0.7489, 0.0839], ["Si", 0.4987, 0.9974, 0.0892], ["Si", 0.7501, 0.2497, 0.09], ["Si", 0.498, 0.5074, 0.0864], ["Si", 0.742, 0.757, 0.0864], ["Ge", 0.1246, 0.3636, 0.0399], ["Si", 0.3744, 0.1214, 0.0487], ["Ge", 0.1242, 0.8805, 0.0362], ["Si", 0.3718, 0.6215, 0.0392], ["Ge", 0.6305, 0.3778, 0.0463], ["Si", 0.8549, 0.1318, 0.0416], ["Ge", 0.6034, 0.8707, 0.0399], ["Si", 0.8784, 0.6439, 0.0451], ["Si", 0.9736, 0.2568, 0.9985], ["Ge", 0.2831, 0.9907, 0.9931], ["Si", 0.9953, 0.7496, 0.9943], ["Ge", 0.2927, 0.4507, 0.9933], ["Si", 0.4925, 0.2543, 0.0095], ["Ge", 0.6876, 0.0393, 0.997], ["Si", 0.4663, 0.7594, 0.9924], ["Ge", 0.7964, 0.4768, 0.0075], ["O", 0.9618, 0.6267, 0.6411], ["Sc", 0.1561, 0.4132, 0.5783], ["Sc", 0.6582, 0.3695, 0.5807], ["Sc", 0.3962, 0.7915, 0.6725], ["N", 0.9957, 0.8805, 0.6295], ["O", 0.3045, 0.5883, 0.7735], ["O", 0.4183, 0.5646, 0.8663], ["O", 0.5934, 0.2927, 0.8253], ["Sc", 0.6381, 0.2966, 0.6771], ["Sc", 0.9426, 0.7099, 0.5801], ["O", 0.9462, 0.4511, 0.4743], ["O", 0.7699, 0.9992, 0.5766], ["N", 0.8001, 0.2339, 0.4854], ["O", 0.1751, 0.9894, 0.8679], ["O", 0.0538, 0.6298, 0.9719], ["Sc", 0.1422, 0.2512, 0.6799], ["N", 0.0578, 0.544, 0.7318], ["O", 0.5255, 0.4943, 0.5662], ["N", 0.9131, 0.3946, 0.9767], ["O", 0.0074, 0.1133, 0.6738], ["N", 0.0712, 0.3866, 0.6407], ["O", 0.5661, 0.1557, 0.9779], ["O", 0.6302, 0.1049, 0.4538], ["O", 0.4773, 0.8054, 0.8763], ["Ta", 0.1637, 0.6594, 0.5248], ["O", 0.5344, 0.515, 0.483], ["Sc", 0.3602, 0.9712, 0.7655], ["N", 0.5965, 0.5234, 0.7732], ["O", 0.5395, 0.6737, 0.959], ["Sc", 0.5669, 0.6557, 0.899], ["O", 0.2924, 0.533, 0.534], ["N", 0.0273, 0.2009, 0.8383], ["Sc", 0.4473, 0.1819, 0.8324], ["O", 0.2627, 0.9225, 0.6473], ["Sc", 0.9232, 0.0464, 0.6111], ["O", 0.7444, 0.1461, 0.6904], ["Sc", 0.1642, 0.9081, 0.5879], ["N", 0.0179, 0.9861, 0.7962], ["O", 0.4949, 0.7057, 0.6279], ["O", 0.9256, 0.8294, 0.9585], ["O", 0.6832, 0.5411, 0.8649], ["O", 0.4525, 0.9482, 0.4703], ["O", 0.7257, 0.4475, 0.6356], ["O", 0.5198, 0.7532, 0.5409], ["O", 0.2559, 0.2198, 0.4846], ["O", 0.1764, 0.4309, 0.8267], ["Sc", 0.9098, 0.8424, 0.7703], ["Sc", 0.2878, 0.4409, 0.8803], ["O", 0.7668, 0.7234, 0.5609], ["O", 0.928, 0.04, 0.8931], ["O", 0.2439, 0.0389, 0.72], ["Sc", 0.8788, 0.0826, 0.8315], ["O", 0.7663, 0.4686, 0.5371], ["O", 0.523, 0.6816, 0.7101], ["O", 0.5192, 0.4458, 0.682], ["N", 0.0818, 0.2513, 0.7483], ["Sc", 0.3299, 0.9132, 0.9045], ["Ta", 0.5673, 0.9317, 0.844], ["Sc", 0.6353, 0.6182, 0.661], ["O", 0.2969, 0.0096, 0.5476], ["O", 0.2911, 0.7703, 0.5635], ["O", 0.8477, 0.4289, 0.8071], ["N", 0.4714, 0.0443, 0.877], ["Sc", 0.4124, 0.1787, 0.9299], ["Sc", 0.1052, 0.9505, 0.682], ["O", 0.531, 0.0349, 0.7941], ["Ta", 0.8304, 0.9031, 0.9135], ["Sc", 0.6588, 0.0481, 0.737], ["Sc", 0.6578, 0.6193, 0.5205], ["Sc", 0.8493, 0.6573, 0.8575], ["Sc", 0.42, 0.3897, 0.5233], ["O", 0.8743, 0.8822, 0.4503], ["O", 0.9642, 0.8085, 0.8687], ["O", 0.0423, 0.0456, 0.4775], ["Sc", 0.6511, 0.7192, 0.7575], ["O", 0.8003, 0.2492, 0.5678], ["O", 0.536, 0.9897, 0.5481], ["N", 0.265, 0.071, 0.9409], ["N", 0.7221, 0.9825, 0.9461], ["O", 0.7344, 0.7563, 0.8937], ["O", 0.4543, 0.9251, 0.7133], ["Sc", 0.8922, 0.2006, 0.7237], ["O", 0.2957, 0.1294, 0.7993], ["O", 0.3258, 0.306, 0.5716], ["O", 0.7235, 0.7792, 0.6421], ["N", 0.9627, 0.5344, 0.8899], ["O", 0.2721, 0.4172, 0.7033], ["N", 0.3996, 0.3314, 0.9756], ["Sc", 0.0139, 0.3871, 0.8484], ["Sc", 0.6597, 0.852, 0.5861], ["Sc", 0.177, 0.4286, 0.7603], ["O", 0.8102, 0.6853, 0.7928], ["O", 0.0452, 0.2971, 0.5386], ["O", 0.4797, 0.021, 0.6293], ["Sc", 0.9016, 0.4584, 0.6558], ["O", 0.2518, 0.6985, 0.6924], ["O", 0.5448, 0.272, 0.6235], ["Sc", 0.8759, 0.5278, 0.7501], ["O", 0.7808, 0.6294, 0.7066], ["O", 0.7203, 0.7017, 0.4714], ["N", 0.053, 0.5643, 0.5558], ["O", 0.5265, 0.7966, 0.8], ["Sc", 0.8834, 0.7678, 0.672], ["O", 0.0252, 0.1661, 0.9637], ["O", 0.0134, 0.8251, 0.7183], ["O", 0.7971, 0.1249, 0.7724], ["O", 0.0448, 0.7339, 0.7975], ["O", 0.5106, 0.164, 0.7081], ["O", 0.8397, 0.3743, 0.7108], ["O", 0.0682, 0.8005, 0.5447], ["N", 0.3013, 0.2019, 0.6496], ["Ta", 0.1118, 0.848, 0.8401], ["Ta", 0.4078, 0.8853, 0.524], ["Sc", 0.4036, 0.6271, 0.5803], ["N", 0.1269, 0.6271, 0.4625], ["Sc", 0.1332, 0.133, 0.521], ["O", 0.3691, 0.2811, 0.8791], ["Sc", 0.4353, 0.1438, 0.5817], ["O", 0.7358, 0.9621, 0.8504], ["O", 0.3848, 0.3774, 0.4518], ["O", 0.2294, 0.4954, 0.9408], ["Sc", 0.162, 0.7042, 0.7494], ["Ta", 0.3888, 0.0736, 0.6759], ["O", 0.0695, 0.0629, 0.5763], ["N", 0.3742, 0.8639, 0.9686], ["Ta", 0.8841, 0.3491, 0.5191], ["O", 0.2599, 0.8379, 0.7905], ["Sc", 0.0917, 0.1342, 0.9069], ["Sc", 0.6973, 0.1244, 0.5327], ["Ta", 0.6724, 0.4396, 0.8173], ["Sc", 0.3851, 0.3699, 0.6411], ["Ta", 0.1194, 0.1369, 0.7928], ["Sc", 0.4435, 0.5304, 0.7323], ["O", 0.2366, 0.7585, 0.8678], ["O", 0.2909, 0.7817, 0.4836], ["O", 0.7439, 0.8802, 0.7409], ["O", 0.2884, 0.5202, 0.6204], ["Sc", 0.3723, 0.6987, 0.8252], ["O", 0.5527, 0.2445, 0.5406], ["Sc", 0.1612, 0.5431, 0.6689], ["Ta", 0.0404, 0.4812, 0.9384], ["O", 0.0959, 0.3369, 0.9052]]}, "definitions": "The barrier for holes is the channel's valence edge less the insulator's, and that for electrons is the insulator's conduction edge less the channel's. By our own rule, the glass's valence edge passes over one filled level for every 20 anions, which in oxides usually puts it 0.2 to 0.7 eV under the highest, and with nitrogen can put it further. Its conduction edge passes over up to as many empty levels that are spread over fewer than ten atoms.", "run_times": ["r²SCAN and HSE06 on the channel's crystal in our DFT code (8 atoms): 120 s on 16 vCPUs (Intel Xeon).", "melt, quench and vibrations of the glass with PET-MAD, 6 runs (102 atoms): 1,749 to 1,848 s each on 4 vCPUs (AMD EPYC).", "r²SCAN relaxation of the glass in our DFT code, 6 runs (102 atoms): 150 to 607 s each on 16 vCPUs (AMD EPYC).", "levels of the glass in our DFT code, once with HSE06 and twice with dielectric-dependent PBE0, 6 runs (102 atoms): 208 to 422 s each on 16 vCPUs (AMD EPYC, Intel Xeon).", "melt and quench of the insulator on the channel with PET-MAD, 10 runs (230 atoms): 471 to 2,065 s each on 16 vCPUs (AMD EPYC, Intel Xeon).", "r²SCAN relaxation of the stack in our DFT code, 10 runs (230 atoms): 174 to 432 s each on 16 vCPUs (AMD EPYC, Intel Xeon)."]}